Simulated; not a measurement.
{"conductor": "Mo (bcc)", "boundary": "Σ5 (001) twist boundary", "disorientation_deg": 36.9, "guest": "Si", "series": ["The resistance that guests add to the Σ5 (001) twist boundary of Mo (bcc)", "The resistance that Si adds to conductors' grain boundaries"], "method": "Landauer transmission at zero bias between two semi-infinite perfect crystals, from plane-wave PAW DFT in our DFT code, in r²SCAN, PBEsol and LAK (the meta-GGA of Lebeda, Aschebrock and Kümmel), all on one structure. The junction's potential comes from a slab of 166 atoms, with about 15 Å or more of each crystal, k-points that span 38 Å or more, a Gaussian smearing of 0.1 eV and no search for lower electronic states. Each crystal's potential comes from a bulk run of its own. The plane waves fade out smoothly around 450 eV in r²SCAN, 300 eV in PBEsol and 570 eV in LAK. The conductance per area, G, is averaged over the electrons' energies at 300 K, with the atoms at rest, and is summed over 610 inequivalent k-points in r²SCAN, which the program refined. With G₁ and G₂ the perfect crystals' ballistic conductances, the specific resistance is 1/G − (1/G₁ + 1/G₂)/2, a formula that takes the arriving electrons' directions to be randomised. 1 fΩ m² is 10⁻¹⁵ Ω m². Those sizes and methods are of the cell with 2.01 guests per nm². The clean boundary has the same cutoffs, in its own repeat.", "structure_found_by": "The clean boundary is flat, ordered and at 0 K. 1,030 trials on interatomic potentials, ranked by the learned potential PET-MAD, proposed its forms. r²SCAN relaxed the best in a periodic bicrystal, whose boundaries are about 13 Å apart, and this is the lowest that ended soundly, or the simplest that ties with it. It was then set between two perfect crystals at r²SCAN's lattice, which were held at the offset of that bicrystal's grains, and r²SCAN relaxed the 21 Å between them again, in a slab with about 7 Å or more of each. At 1.01 guests per nm², a learned potential proposed the guest's sites, r²SCAN relaxed 8 of them, and the lowest sound one was taken. Each denser cell starts from that site in a smaller repeat, with no new search, so it needn't be the lowest form at its coverage, and whether it would form wasn't calculated. Every cell was relaxed as a bicrystal with guests at one of its two boundaries, whose grains could part and slide, and then between perfect crystals as the clean one was. The guests are an ordered array, and not a random one. The dilute guest had no moment over 0.1 μB, so no cell has spin.", "tests": "On 15 ordered grain boundaries in 11 conductors, 25 Å of each crystal in the slab changed the resistance by at most 0.5%. Relaxing a region about 10 Å thicker around each of those boundaries changed its resistance by at most 2%. As a second code, SIESTA with TBtrans repeated 200 of our smaller ordered boundaries in PBEsol, on the same structures and by the same formula. Of those, 95 had a guest, and 183 were drawn at random. It gave no result on 2 more. Our DFT code's whole resistance differed from SIESTA's by a median 1.3%, and by at most 20%. In seven null tests, in which the guest was the host's own atom in a shaken supercell, the resistance came within 1.5% of the clean boundary's, and our margin for a real change is twice that. Without the refined run, what the guests add in the main method moved by a median 0.2% of the clean boundary's resistance, and by at most 3%, in 51 cells of 19 cases. A null test at copper's coherent twin was then 3.6% off, so without that run the margin is 7% at a boundary that reflects under a tenth.", "lab_check": "We found no usable measurement of what a known amount of an impurity adds to a boundary's resistance. On elemental metals' clean boundaries this method missed its lab check, as in earlier studies, since real polycrystals resisted up to several times as much.", "the_dilute_site": {"about": "In r²SCAN, PBEsol and RPBE, on r²SCAN's structures, scaled to each method's lattice, at a fixed length and at 0 K. A negative energy favours the boundary over the guest's lowest site in the bulk. In 20 tests, twice the area moved such an energy by about 0.04 eV on average (3 to 6% of the mean size), and by 0.2 eV at most. The lab check above isn't of these energies.", "sort": "in place of Mo", "distance_from_the_boundary's_plane_A": 0.53, "segregation_energy_eV": {"r²SCAN": -0.97, "PBEsol": -0.8, "RPBE": -0.87}}, "by_coverage": [{"guests_per_nm2": 1.01, "guests'_spacing_along_their_rows_and_between_those_A": [10.0, 9.9], "doubts": ["Some of these results are doubtful; see the notes after them."], "results": {"r²SCAN": {"specific_resistance_fOhm_m2": 1.14, "conductance_per_fOhm_m2": 0.5137, "perfect_crystal's_ballistic_conductance_per_fOhm_m2": 1.24, "percent_of_channels_reflected": 58.4, "percent_that_must_reflect_for_want_of_a_channel_at_the_same_wavevector_of_this_cell": 4.0, "program's_estimate_of_the_k_sum's_error_in_the_conductance_percent": 0.7}, "PBEsol": {"specific_resistance_fOhm_m2": 1.08, "conductance_per_fOhm_m2": 0.5362, "perfect_crystal's_ballistic_conductance_per_fOhm_m2": 1.27, "percent_of_channels_reflected": 57.9, "percent_that_must_reflect_for_want_of_a_channel_at_the_same_wavevector_of_this_cell": 4.0, "program's_estimate_of_the_k_sum's_error_in_the_conductance_percent": 0.5}, "LAK": {"specific_resistance_fOhm_m2": 1.22, "conductance_per_fOhm_m2": 0.4869, "perfect_crystal's_ballistic_conductance_per_fOhm_m2": 1.2, "percent_of_channels_reflected": 59.3, "percent_that_must_reflect_for_want_of_a_channel_at_the_same_wavevector_of_this_cell": 3.0, "program's_estimate_of_the_k_sum's_error_in_the_conductance_percent": 0.8}}, "clean_boundary's_specific_resistance_fOhm_m2": {"r²SCAN": 1.12, "PBEsol": 1.07, "LAK": 1.19}, "added_resistance_fOhm_m2": {"r²SCAN": 0.02, "PBEsol": 0.01, "LAK": 0.03}, "added_as_percent_of_the_clean": {"r²SCAN": 2, "PBEsol": 1, "LAK": 2}, "agreement": "The change is within our margin of 3% in every method.", "in_r²SCAN": {"guest's_neighbours_within_1.25_times_its_shortest_bonds_A": {"Mo": [2.52, 2.54, 2.58, 2.6, 2.62, 2.72, 2.73, 2.79, 2.82, 2.87]}, "widening_over_the_clean_boundary_A": -0.01, "grains'_slide_from_the_start_A": 0.05, "largest_change_in_a_distance_under_3.5_A_from_the_start_A": 0.04, "guest's_Bader_charge_e": -0.6}, "notes_on_the_results": {"doubts": ["In r²SCAN and PBEsol and LAK this cell or the clean one lacks the second, refined self-consistent run, so their difference is less sure.", "In the transmission's longer slab r²SCAN leaves a force of 0.11 eV/Å on a relaxed atom."]}}, {"guests_per_nm2": 2.01, "guests'_spacing_along_their_rows_and_between_those_A": [7.0, 7.1], "doubts": ["Some of these results are doubtful; see the notes after them."], "results": {"r²SCAN": {"specific_resistance_fOhm_m2": 1.09, "conductance_per_fOhm_m2": 0.5266, "perfect_crystal's_ballistic_conductance_per_fOhm_m2": 1.23, "percent_of_channels_reflected": 57.3, "percent_that_must_reflect_for_want_of_a_channel_at_the_same_wavevector_of_this_cell": 7.0, "program's_estimate_of_the_k_sum's_error_in_the_conductance_percent": 0.7}, "PBEsol": {"specific_resistance_fOhm_m2": 1.03, "conductance_per_fOhm_m2": 0.5503, "perfect_crystal's_ballistic_conductance_per_fOhm_m2": 1.27, "percent_of_channels_reflected": 56.8, "percent_that_must_reflect_for_want_of_a_channel_at_the_same_wavevector_of_this_cell": 7.0, "program's_estimate_of_the_k_sum's_error_in_the_conductance_percent": 0.6}, "LAK": {"specific_resistance_fOhm_m2": 1.16, "conductance_per_fOhm_m2": 0.5001, "perfect_crystal's_ballistic_conductance_per_fOhm_m2": 1.2, "percent_of_channels_reflected": 58.2, "percent_that_must_reflect_for_want_of_a_channel_at_the_same_wavevector_of_this_cell": 6.0, "program's_estimate_of_the_k_sum's_error_in_the_conductance_percent": 0.6}}, "clean_boundary's_specific_resistance_fOhm_m2": {"r²SCAN": 1.12, "PBEsol": 1.07, "LAK": 1.19}, "added_resistance_fOhm_m2": {"r²SCAN": -0.03, "PBEsol": -0.04, "LAK": -0.03}, "added_as_percent_of_the_clean": {"r²SCAN": -2, "PBEsol": -3, "LAK": -2}, "agreement": "The change is within our margin of 3% in some of the methods.", "in_r²SCAN": {"guest's_neighbours_within_1.25_times_its_shortest_bonds_A": {"Mo": [2.51, 2.54, 2.57, 2.59, 2.62, 2.7, 2.7, 2.78, 2.82, 2.85]}, "widening_over_the_clean_boundary_A": -0.02, "grains'_slide_from_the_start_A": 0.18, "largest_change_in_a_distance_under_3.5_A_from_the_start_A": 0.19, "guest's_Bader_charge_e": -0.6}, "notes_on_the_results": {"doubts": ["In r²SCAN and PBEsol and LAK this cell or the clean one lacks the second, refined self-consistent run, so their difference is less sure.", "In the transmission's longer slab r²SCAN leaves a force of 0.11 eV/Å on a relaxed atom."]}}], "the_boundary": {"about": "In r²SCAN, for the clean boundary in the periodic bicrystal. A bond joins atoms within 3.8 Å. An atom is disturbed if its neighbours lie, as a root mean square, over a tenth of the shortest bond from their places in either grain.", "lattice_constants_A": [3.151, 3.151, 3.151], "energy_J_m2": 2.285, "excess_volume_A3_per_A2": 0.18, "repeat's_area_A2": 49.6, "the_boundary's_plane_is": "no mirror or glide plane", "disturbed_atoms_per_nm2": 36.3, "net_bonds_missing_per_nm2": 8.1, "shortest_distances_A": {"bicrystal": {"Mo–Mo": 2.51}, "bulk": {"Mo–Mo": 2.73}}}, "structure_at_2.01_guests_per_nm2": {"guest's_place_among_the_atoms_between_counted_from_0": 30, "repeat_in_the_plane_A": [[4.9818, -4.9818, 0.0], [4.9818, 4.9818, 0.0]], "lower_crystal": {"fills_the_heights_below_A": 2.611, "vectors_A": [[2.9891, -0.9964, 0.0], [0.9964, 2.9891, 0.0], [-1.9927, -0.9964, 1.5754]], "atoms_A": [["Mo", 1.495, -0.498, 6.55]]}, "atoms_between_A": [["Mo", 5.48, 1.496, 3.406], ["Mo", 1.495, -0.498, 3.406], ["Mo", 2.491, 2.493, 3.407], ["Mo", 8.468, 0.501, 3.405], ["Mo", 4.485, -1.493, 3.404], ["Mo", 3.486, 0.499, 4.965], ["Mo", 4.485, 3.489, 4.971], ["Mo", 5.479, -3.485, 4.96], ["Mo", 6.478, -0.498, 4.972], ["Mo", 2.493, -2.493, 4.963], ["Mo", 1.493, -0.496, 6.556], ["Mo", 4.487, -1.493, 6.551], ["Mo", 2.493, 2.497, 6.563], ["Mo", 8.469, 0.498, 6.563], ["Mo", 5.482, 1.497, 6.565], ["Mo", 5.486, -3.484, 8.093], ["Mo", 2.489, -2.491, 8.102], ["Mo", 3.485, 0.498, 8.11], ["Mo", 6.478, -0.492, 8.144], ["Mo", 4.489, 3.476, 8.14], ["Mo", 4.506, -1.494, 9.679], ["Mo", 1.477, -0.51, 9.69], ["Mo", 7.485, -2.453, 9.7], ["Mo", 8.463, 0.463, 9.704], ["Mo", 5.474, 1.485, 9.711], ["Mo", 5.507, -3.456, 11.137], ["Mo", 3.375, 0.428, 11.164], ["Mo", 2.617, -2.443, 11.187], ["Mo", 4.587, 3.385, 11.357], ["Mo", 6.364, -0.357, 11.375], ["Si", 8.566, 0.393, 12.517], ["Mo", 7.427, -2.212, 12.772], ["Mo", 4.554, -2.063, 13.149], ["Mo", 1.183, -0.04, 13.167], ["Mo", 6.698, 1.9, 13.446], ["Mo", 4.122, 0.822, 13.464], ["Mo", 4.8, 2.939, 14.86], ["Mo", 5.954, -0.23, 14.882], ["Mo", 2.861, -1.127, 14.968], ["Mo", 8.875, 0.907, 14.987], ["Mo", 1.839, 1.78, 15.006], ["Mo", 7.849, -1.139, 16.451], ["Mo", 4.839, -2.124, 16.466], ["Mo", 0.879, -0.152, 16.471], ["Mo", 3.903, 0.853, 16.481], ["Mo", 6.828, 1.85, 16.481], ["Mo", 4.86, 2.854, 18.038], ["Mo", 5.875, -0.14, 18.049], ["Mo", 8.851, 0.857, 18.061], ["Mo", 2.871, -1.141, 18.059], ["Mo", 1.874, 1.845, 18.069], ["Mo", 7.855, -1.133, 19.615], ["Mo", 6.857, 1.853, 19.62], ["Mo", 4.864, -2.132, 19.617], ["Mo", 3.872, 0.859, 19.619], ["Mo", 0.88, -0.14, 19.619], ["Mo", 5.863, -0.14, 21.206], ["Mo", 4.866, 2.85, 21.203], ["Mo", 8.851, 0.86, 21.207], ["Mo", 2.873, -1.136, 21.205], ["Mo", 1.877, 1.851, 21.209], ["Mo", 4.866, -2.131, 22.768], ["Mo", 3.87, 0.859, 22.768], ["Mo", 7.855, -1.135, 22.769], ["Mo", 6.859, 1.853, 22.768], ["Mo", 0.882, -0.138, 22.77]], "upper_crystal": {"fills_the_heights_above_A": 23.562, "vectors_A": [[2.9891, 0.9964, 0.0], [-0.9964, 2.9891, 0.0], [-0.9964, -1.9927, 1.5754]], "atoms_A": [["Mo", 6.861, 1.856, 19.623]]}}, "run_times": ["r²SCAN relaxation between two leads, in our DFT code (106 atoms): 16 s on one H200.", "r²SCAN relaxation of a bicrystal and its third vector, in our DFT code, 4 runs (82 to 164 atoms): 91 to 661 s each on 32 vCPUs (AMD EPYC 9755, Intel Xeon).", "r²SCAN relaxation between two leads, in our DFT code, 2 runs (106 to 212 atoms): 284 to 1,112 s each on 32 vCPUs (AMD EPYC 9755).", "r²SCAN transmission in our DFT code (332 atoms): 666 s on one H100.", "PBEsol transmission in our DFT code (332 atoms): 576 s on one H100.", "LAK transmission in our DFT code, 2 runs (166 to 332 atoms): 234 to 826 s each on one H100.", "r²SCAN transmission in our DFT code, 2 runs (166 atoms): 2,382 to 4,591 s each on 32 vCPUs (AMD EPYC, AMD EPYC 9755).", "PBEsol transmission in our DFT code, 2 runs (166 atoms): 4,565 to 4,577 s each on 32 vCPUs (AMD EPYC 9755, Intel Xeon).", "LAK transmission in our DFT code (166 atoms): 5,580 s on 32 vCPUs (Intel Xeon)."]}